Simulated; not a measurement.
{"material": "I4/mmm In(110) on P-3m1 La₂O₂Se(01-11)", "family": "metals on semiconductors and insulators", "design": {"substrate": "La2O2Se", "film": "In", "fit": 1}, "method": "One abrupt interface between two stoichiometric slabs in vacuum, at 0 K, with the film strained to the substrate. Indices are on the axes of each space group's standard setting. Each crystal was relaxed beforehand in r²SCAN+rVV10 in VASP. The learned potential PET-MAD ranked its faces and endings, and with D3 chose the arrangement, and but for magnetic metals and some other magnets set the film's thinning and inner displacements and each slab's far face, which DFT holds as they are. r²SCAN+rVV10 in our DFT code (PAW, 480 eV, dipole correction) relaxed up to 6 Å on each side of the interface, and the same atoms of each slab alone, for up to three pairs of endings. The values are those of the pair with the highest work of separation less the cost of its two cuts, which is the potential's less what the bare slabs gain in DFT. Band edges are those of the unstrained bulk crystals in HSE06, plus any spin–orbit shift from r²SCAN in VASP, lined up by the atoms' potentials in each slab's middle, and followed to the interface along any field there.", "check_against_measurements": {"summary": "The barriers were compared with published measurements on 249 pairs, whatever face was measured and with a pair's two barriers related by its measured gap, and were 0.45 eV off for electrons and 0.53 for holes (root mean square), with the largest misses on wide gaps. Their differences between two substrates under one metal beat predicting none, though for electrons only narrowly without the gaps of over 5 eV, but those between two metals on one substrate didn't: they were 0.44 eV off against 0.38, though 70% of those measured at 0.2 eV or more had the right sign. The works were compared with those of 62 pairs, mostly from liquid drops on ceramics or glass and then raised by 28% (the median by which the solid metals' calculated surface energies exceed their liquids' measured surface tensions), and were 0.76 J/m² too high on average, most of all on nitrides, SiC and diamond, and their differences were worse than predicting none (1.04 against 0.54 J/m²). The dipole is unchecked. Where two metals' barriers were calculated to differ by 0.65 eV or more, the measured difference was typically a third of that, so a ranking of metals is the calculation's, and may not hold in real contacts. The 25 electron barriers that were calculated at 0.6 eV or less, with 1.5 eV or more for holes, were 0.5 eV too low on average. About a fifth of the library was added after this comparison: most of its magnets, ordered alloys and semimetals, every crystal of over 24 atoms, and those with Pr, Nd or a noble gas. Eleven electron barriers with those metals, seven of them Cr's, were then 0.77 eV off, or 0.43 without Cr on BN, which was 2.2 eV too low. Three more were stopped unfinished.", "properties": {"electron barrier": {"bar": "missed, with an error in a change of substrate of 0.63 eV, against a bar of 0.40 and 1.31 for predicting no change", "least_change_taken_as_resolved": "0.65 eV"}, "hole barrier": {"bar": "missed, with an error in a change of substrate of 0.80 eV, against a bar of 0.40 and 1.71 for predicting no change", "least_change_taken_as_resolved": "0.8 eV"}}, "failed": {"a barrier's change between two metals on one substrate": "an error of 0.44 eV, against a bar of 0.40 and 0.38 for predicting no change", "work of separation": "an error in a change of 1.04 J/m², against a bar of 0.45 and 0.54 for predicting no change"}}, "warnings": ["Nothing tests how far the two crystals would react in time, or whether this interface could be grown. Other faces, endings or oxygen contents can give very different values."], "caution": "Some of these results are doubtful; see the notes after them.", "substrate": {"formula": "La2O2Se", "space_group": "P-3m1", "face": "(01-11)", "cells_in_the_ending": 1, "outer_planes_before_relaxing": "O, La₂Se at 0.9 Å, O at 1.8 Å", "on_the_relaxed_bare_face": "each element's outermost atom lies at a depth of 0.0 Å for O, 0.5 Å for Se and 0.5 Å for La", "hse06_gap_eV": 3.26, "r2scan_rvv10_gap_without_spin_orbit_coupling_eV": 2.71, "spin_orbit_coupling_included": true, "bare_ionisation_energy_eV": 5.08, "bare_electron_affinity_eV": 1.81}, "film": {"formula": "In", "space_group": "I4/mmm", "face": "(110)", "cells_in_the_ending": 1, "outer_planes_before_relaxing": "In, In at 2.3 Å", "note": "The lattice lengths are the unstrained crystal's, and the bare levels the strained film's.", "bare_work_function_eV": 4.12}, "fit": "9 cells of In(110) on 3 of La₂O₂Se(01-11), with [2-21] along [10-1-1], in 97.5 Å² and 135 atoms; the film is strained by +2.8% and −4.5% in the plane and +2.0% along its normal", "values": {"electron_barrier_eV": 1.4, "hole_barrier_eV": 1.86, "work_of_separation_J_per_m2": 0.56, "shortest_distance_across_A": 2.32, "interface_dipole_eV": 0.91}, "standard_errors": {}, "definitions": {"electron_barrier_eV": "The substrate's conduction edge less the Fermi level.", "hole_barrier_eV": "The Fermi level less the substrate's valence edge.", "work_of_separation_J_per_m2": "The energy to part the interface into two relaxed slabs, with the film still strained.", "shortest_distance_across_A": "The shortest distance between an atom of the substrate and one of the film.", "interface_dipole_eV": "How far joining raises the film's levels against the substrate's, from where a common vacuum level puts them."}, "search": ["the learned potential PET-MAD, with D3's dispersion, relaxed 32 placings, and has a work of separation of 0.59 J/m² for this one", "La₂O₂Se ends, before relaxing and in one cell of its face, in O, La₂Se at 0.9 Å, O at 1.8 Å"], "other_endings": [], "bonding": "shortest distance across 2.32 Å (In–O, the film's atom first); contacts within 1.17 times their covalent radii and 0.7 Å of both atoms' shortest: In–O 2.1 per nm² at 2.32–2.34 Å, In–Se 1.0 per nm² at 2.99 Å, In–La 6.2 per nm² at 3.59–3.91 Å", "structure": {"cell_A": [[6.111, 7.975, 0.0], [-6.111, 7.975, 0.0], [0.0, 0.0, 43.2]], "symbols": "O La Se La O O La Se La O O La Se La O O La Se La O O La Se La O O La Se La O O La Se La O O La Se La O O La Se La O O La Se La O O La Se La O O La Se La O O La Se La O O La Se La O O La Se La O O La Se La O O La Se La O O La Se La O In In In In In In In In In In In In In In In In In In In In In In In In In In In In In In In In In In In In In In In In In In In In In", "substrate_atoms": 90, "positions_from_the_learned_potential_A": [[2.03, 11.28, 7.05], [-0.01, 10.21, 7.57], [-0.0, 15.73, 7.53], [-4.08, 5.4, 7.96], [-0.0, 12.36, 8.73], [-0.0, 9.69, 9.92], [2.03, 8.61, 10.67], [-4.08, 6.25, 10.86], [-0.0, 11.84, 11.03], [2.04, 10.76, 11.75], [2.04, 8.14, 13.08], [-4.07, 7.05, 13.86], [0.0, 12.66, 14.0], [2.04, 10.29, 14.14], [0.0, 9.2, 14.92], [-4.07, 6.58, 16.25], [0.0, 13.47, 17.02], [2.04, 11.1, 17.16], [-0.0, 8.73, 17.31], [0.0, 15.62, 18.08], [-0.01, 13.01, 19.41], [2.02, 11.93, 20.13], [-0.01, 9.56, 20.32], [-0.0, 15.17, 20.46], [-4.09, 6.12, 21.21], [1.97, 11.41, 22.47], [-0.02, 10.36, 23.25], [-2.05, 8.04, 23.51], [-4.07, 5.63, 23.55], [-0.01, 12.53, 24.24], [-2.04, 11.28, 7.05], [-4.08, 10.21, 7.57], [2.03, 7.75, 7.53], [4.07, 5.4, 7.96], [2.04, 4.38, 8.73], [-4.08, 9.69, 9.92], [-2.04, 8.61, 10.67], [4.07, 6.25, 10.86], [2.04, 3.86, 11.03], [-2.04, 10.76, 11.75], [-2.04, 8.14, 13.08], [4.07, 7.05, 13.86], [2.04, 4.68, 14.0], [-2.04, 10.29, 14.14], [-4.07, 9.2, 14.92], [4.07, 6.58, 16.25], [2.04, 5.49, 17.02], [-2.04, 11.1, 17.16], [-4.07, 8.73, 17.31], [2.04, 7.64, 18.08], [2.05, 5.04, 19.41], [-2.04, 11.93, 20.15], [-4.08, 9.56, 20.33], [2.04, 7.2, 20.47], [4.08, 6.12, 21.25], [-2.05, 11.44, 22.51], [-4.06, 10.41, 23.28], [-0.0, 0.07, 23.57], [4.07, 5.64, 23.59], [2.04, 4.61, 24.23], [-0.0, 3.3, 7.05], [4.07, 10.21, 7.57], [-2.04, 7.75, 7.53], [-0.0, 5.4, 7.96], [-2.04, 4.38, 8.73], [4.07, 9.69, 9.92], [-0.0, 0.64, 10.67], [-0.0, 6.25, 10.86], [-2.04, 3.86, 11.03], [0.0, 2.79, 11.75], [-0.0, 0.16, 13.08], [0.0, 7.05, 13.86], [-2.04, 4.68, 14.0], [-0.0, 2.31, 14.14], [4.07, 9.2, 14.92], [-0.0, 6.58, 16.25], [-2.04, 5.49, 17.02], [0.0, 3.12, 17.16], [4.07, 8.73, 17.31], [-2.04, 7.64, 18.08], [-2.04, 5.03, 19.41], [0.0, 3.96, 20.14], [4.07, 9.57, 20.32], [-2.04, 7.19, 20.47], [0.0, 6.12, 21.22], [0.05, 3.45, 22.48], [4.06, 10.44, 23.24], [2.04, 8.04, 23.53], [-0.04, 5.64, 23.55], [-2.06, 4.63, 23.93], [-5.17, 8.49, 36.15], [0.6, 14.25, 33.77], [-5.17, 8.5, 31.43], [0.55, 14.27, 29.11], [-5.25, 8.38, 26.39], [-3.14, 5.83, 36.15], [2.63, 11.59, 33.77], [-3.14, 5.84, 31.43], [2.71, 11.55, 29.06], [-3.25, 5.92, 26.98], [-1.1, 3.18, 36.15], [4.67, 8.93, 33.77], [-1.1, 3.18, 31.43], [4.75, 8.99, 29.09], [-0.94, 3.09, 26.73], [4.33, 6.72, 36.15], [-2.12, 12.48, 33.77], [4.33, 6.72, 31.43], [-2.06, 12.41, 29.06], [4.18, 6.82, 26.98], [0.26, 12.04, 36.15], [-0.08, 9.82, 33.77], [0.26, 12.04, 31.43], [0.01, 9.86, 29.0], [0.19, 12.14, 26.48], [2.29, 9.38, 36.15], [1.96, 7.16, 33.77], [2.3, 9.38, 31.43], [1.93, 7.2, 29.08], [2.23, 9.49, 26.48], [-2.46, 10.26, 36.15], [-2.8, 8.05, 33.77], [-2.46, 10.27, 31.43], [-2.73, 8.11, 29.1], [-2.35, 10.09, 26.65], [-0.42, 7.61, 36.15], [-0.76, 5.39, 33.77], [-0.42, 7.61, 31.43], [-0.69, 5.32, 29.04], [-0.35, 7.49, 26.73], [1.62, 4.95, 36.15], [1.28, 2.73, 33.77], [1.62, 4.95, 31.43], [1.39, 2.69, 29.02], [1.8, 4.78, 26.51]], "relaxed_positions_A": [[2.03, 11.28, 7.05], [-0.01, 10.21, 7.57], [-0.0, 15.73, 7.53], [-4.08, 5.4, 7.96], [-0.0, 12.36, 8.73], [-0.0, 9.69, 9.92], [2.03, 8.61, 10.67], [-4.08, 6.25, 10.86], [-0.0, 11.84, 11.03], [2.04, 10.76, 11.75], [2.04, 8.14, 13.08], [-4.07, 7.05, 13.86], [0.0, 12.66, 14.0], [2.04, 10.29, 14.14], [0.0, 9.2, 14.92], [-4.07, 6.58, 16.25], [0.0, 13.47, 17.02], [2.04, 11.1, 17.16], [0.0, 8.73, 17.31], [0.0, 15.62, 18.08], [-0.01, 12.99, 19.4], [2.03, 11.89, 20.16], [-0.01, 9.53, 20.33], [-0.0, 15.14, 20.48], [-4.09, 6.08, 21.23], [1.97, 11.36, 22.49], [-0.01, 10.31, 23.3], [-2.05, 7.99, 23.55], [-4.07, 5.57, 23.58], [-0.01, 12.48, 24.25], [-2.04, 11.28, 7.05], [-4.08, 10.21, 7.57], [2.03, 7.75, 7.53], [4.07, 5.4, 7.96], [2.04, 4.38, 8.73], [-4.08, 9.69, 9.92], [-2.04, 8.61, 10.67], [4.07, 6.25, 10.86], [2.04, 3.86, 11.03], [-2.04, 10.76, 11.75], [-2.04, 8.14, 13.08], [4.07, 7.05, 13.86], [2.04, 4.68, 14.0], [-2.04, 10.29, 14.14], [-4.07, 9.2, 14.92], [4.07, 6.58, 16.25], [2.04, 5.49, 17.02], [-2.04, 11.1, 17.16], [-4.07, 8.73, 17.31], [2.04, 7.64, 18.08], [2.05, 5.02, 19.41], [-2.04, 11.9, 20.17], [-4.07, 9.53, 20.34], [2.04, 7.17, 20.49], [4.08, 6.08, 21.27], [-2.05, 11.39, 22.53], [-4.07, 10.36, 23.31], [0.0, 0.02, 23.56], [4.07, 5.58, 23.63], [2.03, 4.55, 24.25], [-0.0, 3.3, 7.05], [4.07, 10.21, 7.57], [-2.04, 7.75, 7.53], [-0.0, 5.4, 7.96], [-2.04, 4.38, 8.73], [4.07, 9.69, 9.92], [-0.0, 0.64, 10.67], [-0.0, 6.25, 10.86], [-2.04, 3.86, 11.03], [0.0, 2.79, 11.75], [0.0, 0.16, 13.08], [0.0, 7.05, 13.86], [-2.04, 4.68, 14.0], [0.0, 2.31, 14.14], [4.07, 9.2, 14.92], [0.0, 6.58, 16.25], [-2.04, 5.49, 17.02], [0.0, 3.12, 17.16], [4.07, 8.73, 17.31], [-2.04, 7.64, 18.08], [-2.04, 5.01, 19.4], [0.01, 3.92, 20.16], [4.08, 9.53, 20.33], [-2.04, 7.16, 20.49], [0.01, 6.08, 21.23], [0.05, 3.39, 22.5], [4.07, 10.37, 23.28], [2.05, 7.98, 23.57], [-0.04, 5.59, 23.59], [-2.06, 4.56, 23.97], [-5.12, 8.49, 36.34], [0.65, 14.25, 33.97], [-5.12, 8.5, 31.62], [0.6, 14.27, 29.27], [-5.3, 8.31, 26.42], [-3.08, 5.83, 36.34], [2.69, 11.59, 33.97], [-3.08, 5.84, 31.62], [2.74, 11.55, 29.19], [-3.24, 5.92, 27.06], [-1.04, 3.18, 36.34], [4.73, 8.93, 33.97], [-1.04, 3.18, 31.62], [4.73, 8.94, 29.26], [-0.91, 3.04, 26.87], [4.39, 6.72, 36.34], [-2.06, 12.48, 33.97], [4.39, 6.72, 31.62], [-2.08, 12.44, 29.29], [4.27, 6.7, 27.08], [0.31, 12.04, 36.34], [-0.02, 9.82, 33.97], [0.32, 12.04, 31.62], [-0.02, 9.86, 29.14], [0.18, 12.14, 26.54], [2.35, 9.38, 36.34], [2.01, 7.16, 33.97], [2.35, 9.38, 31.62], [1.97, 7.21, 29.21], [2.22, 9.46, 26.6], [-2.4, 10.26, 36.34], [-2.74, 8.05, 33.97], [-2.4, 10.27, 31.62], [-2.72, 8.08, 29.27], [-2.42, 10.13, 26.84], [-0.37, 7.61, 36.34], [-0.7, 5.39, 33.97], [-0.36, 7.61, 31.62], [-0.68, 5.31, 29.23], [-0.33, 7.42, 26.82], [1.67, 4.95, 36.34], [1.33, 2.73, 33.97], [1.67, 4.95, 31.62], [1.4, 2.64, 29.16], [1.79, 4.8, 26.56]], "largest_force_eV_per_A": 0.013}, "notes_on_the_results": {"known_limit": "Against measurements of liquid metals on crystals with a gap, this method's works of separation did worse than predicting no change. They are those of ideal, clean faces, and can be many times the measured ones, above all on diamond, SiC and nitrides. ", "warnings": ["The calculated cell of In differs in shape from its measured one by over 5%, so the fit and the strains may not be the real crystal's."]}, "run_times": ["structure search with the learned potential PET-MAD and D3 (135 atoms): 121 s on 16 vCPUs (Intel Xeon).", "r²SCAN+rVV10 potentials and edges of a bulk crystal in our DFT code (5 atoms): 5 s on 16 vCPUs (AMD EPYC).", "HSE06 band edges of a bulk crystal in our DFT code (5 atoms): 7 s on 16 vCPUs (AMD EPYC).", "r²SCAN+rVV10 relaxation of a slab in our DFT code, 3 runs (45 to 135 atoms): 13 to 837 s each on 16 vCPUs (AMD EPYC, Intel Xeon).", "r²SCAN+rVV10 single point of a slab in our DFT code (135 atoms): 189 s on 60 vCPUs (AMD EPYC).", "r²SCAN+rVV10 single point of a slab in our DFT code, 2 runs (45 to 90 atoms): 35 to 125 s each on 16 vCPUs (AMD EPYC, Intel Xeon)."]}